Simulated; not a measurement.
{"formula": "Sr6MgRu2O12", "space_group": "C2/m", "property": "dielectric response", "method": {"name": "r²SCAN finite displacements for the vibrations and the Born charges, by forces and Berry phases, and HSE06 perturbation theory for the electronic permittivity, at 0 K, in its magnetic order", "program": "dft", "known_error": "In our tests of this method on magnetic insulators in which HSE06 gave a value, most of them with a U, the electronic permittivity was typically 5% from the measured one (12 crystals, whose mean errors reached 10%), and the static one typically 7% (15, many measured at room temperature, whose mean errors reached 21%), but no tested crystal had a moment on a 4d or 5d metal."}, "notes": ["Perturbation theory here doesn't take r²SCAN with spin, so the electronic permittivity is HSE06's, on the same structure.", "The indices and the reflectance, at normal incidence, hold well below the gap and above the vibrations, and the polarisability is by Clausius and Mossotti's relation. A single permittivity is a mean over directions, and the single index and the reflectance follow from the mean electronic permittivity. The principal indices are listed lowest first, and the birefringence is their spread.", "Tensors have x along a and y in the plane of a and b, and a Born tensor is that of the atom at its site's listed position, with a row for each direction of the field. An element's sites are numbered in the structure's order.", "The listed frequencies are harmonic, at Γ and transverse, with each degenerate set given once. Stability away from Γ wasn't calculated.", "The remaining notes are on the crystal's structure and ground state.", "r²SCAN can choose the wrong magnetic order, or give one to a crystal that really has none."], "caution": "Some of these results are doubtful; see the notes after them.", "structure": {"cell": {"a": 16.541, "b": 5.516, "c": 6.903, "beta": 113.54}, "sites": [["Sr", "4i", 0.1128, 0, 0.7081], ["Sr", "4i", 0.2084, 0, 0.2913], ["Sr", "4i", 0.4512, 0, 0.7107], ["Mg", "2a", 0, 0, 0], ["Ru", "4i", 0.334, 0, 0.001], ["O", "4e", 0.25, 0.25, 0], ["O", "4i", 0.057, 0, 0.3317], ["O", "4i", 0.281, 0, 0.6839], ["O", "4i", 0.3853, 0, 0.315], ["O", "8j", 0.086, 0.2585, -0.0002]], "relaxed_in": "r²SCAN", "starting_structure": "a guess, made by putting other elements into another crystal's structure, and relaxing or resizing it with learned potentials"}, "values": {"static_permittivity": 18.8, "electronic_permittivity": 4.65, "ionic_permittivity": 14.1, "refractive_index": 2.16, "principal_refractive_indices": [2.084, 2.185, 2.196], "birefringence": 0.112, "reflectance_below_the_gap": 0.134, "electronic_polarisability_Å3_per_formula_unit": 37.8, "static_permittivity_tensor": [[20.4, 0, -0.1], [0, 22.8, 0], [-0.1, 0, 13.1]], "electronic_permittivity_tensor": [[4.77, 0, -0.01], [0, 4.82, 0], [-0.01, 0, 4.34]], "born_charges_e": [{"site": "Sr1", "mean": 2.36, "tensor": [[2.02, 0, 0.42], [0, 2.47, 0], [0.2, 0, 2.58]]}, {"site": "Sr2", "mean": 2.5, "tensor": [[2.07, 0, -0.54], [0, 2.62, 0], [-0.22, 0, 2.8]]}, {"site": "Sr3", "mean": 2.64, "tensor": [[3.1, 0, 0.09], [0, 1.98, 0], [0.02, 0, 2.82]]}, {"site": "Mg", "mean": 2.94, "tensor": [[3.66, 0, 0.07], [0, 3.26, 0], [0.01, 0, 1.9]]}, {"site": "Ru", "mean": 5.81, "tensor": [[5.88, 0, -0.07], [0, 6.6, 0], [-0.04, 0, 4.95]]}, {"site": "O1", "mean": -2.55, "tensor": [[-2.88, 1.65, 0.03], [2.33, -3.67, 0.01], [0.01, 0.02, -1.11]]}, {"site": "O2", "mean": -2.67, "tensor": [[-2.84, 0, -0.05], [0, -2.53, 0], [-0.01, 0, -2.65]]}, {"site": "O3", "mean": -2.4, "tensor": [[-1.65, 0, 0.34], [0, -1.76, 0], [0.06, 0, -3.79]]}, {"site": "O4", "mean": -2.39, "tensor": [[-1.65, 0, -0.24], [0, -1.78, 0], [-0.02, 0, -3.75]]}, {"site": "O5", "mean": -2.38, "tensor": [[-2.94, -1.15, -0.01], [-0.99, -2.78, 0.02], [0, 0.01, -1.41]]}], "infrared_active_frequencies_cm-1": [87, 98, 116, 121, 141, 142, 147, 152, 155, 161, 174, 197, 223, 238, 280, 284, 301, 325, 358, 361, 371, 387, 398, 402, 410, 427, 473, 489, 519, 647, 683, 714, 798], "permittivity_that_each_adds": [0.01, 1.32, 0.25, 0.37, 0.79, 1.41, 0.71, 0.0, 0.43, 1.44, 0.49, 0.78, 0.65, 0.95, 0.0, 0.08, 0.02, 0.0, 0.92, 0.82, 0.01, 0.64, 0.38, 0.03, 0.0, 0.15, 0.16, 0.36, 0.08, 0.46, 0.36, 0.05, 0.0], "other_optical_frequencies_cm-1": [84, 103, 111, 113, 117, 118, 146, 155, 171, 185, 198, 201, 226, 241, 243, 253, 263, 336, 359, 364, 395, 427, 446, 513, 560, 663, 802], "highest_polar_longitudinal_frequency_cm-1": 800}, "ground_state": {"method": "r²SCAN", "program": "dft", "energy_above_hull_meV_per_atom": 0, "magnetic_order": "antiferromagnetic"}, "notes_on_the_results": {"notes": ["Of the 14.1 that the ions add to the mean permittivity, 1.44 comes from the vibration at 161 cm⁻¹ (kinetic energy 73% O and 20% Sr), 1.41 from that at 142 cm⁻¹ (65% Sr, 20% O and 14% Ru) and 1.32 from that at 98 cm⁻¹ (73% Sr and 21% O). The polar vibrations' mean frequency, weighted by what each adds and taken over inverse squares, is 169 cm⁻¹.", "The lowest optical vibration's kinetic energy is 75% Sr and 25% O, and the highest one's 93% O.", "Where the gap without exact exchange is narrow or closed, as it is here, HSE06's electronic permittivity can be far off.", "The structure's symmetry forbids piezoelectricity.", "For comparison, the crystal was relaxed again and calculated wholly in PBEsol, with a U of 3.5 eV on Ru. Its volume there is 1.6% smaller. Its gap on the k-mesh is then 1.36 eV. That gives a mean electronic permittivity of 6.04 and a static one of 21.9, with the lowest vibration at 70 cm⁻¹. That relaxation, and any run in PBEsol with phonons or Berry phases, count in this record's times, but not in its values.", "The remaining notes are on the crystal's structure and ground state.", "Without a U, the gap in r²SCAN of a compound with moments on an open d shell can be several times too narrow.", "The ground state leaves out spin–orbit coupling, which is strong on Ru, and can change or remove the moments, and with them the order and any gap."]}, "run_times": {"this_property": ["r²SCAN finite-difference Γ-point phonons with their ground state (21 atoms, 48 k-points, spin-polarised): 13 min on 16 vCPUs (Intel Xeon).", "r²SCAN single point with Berry-phase polarisation, 40 runs (21 atoms, 180 k-points, spin-polarised): 23 s to 1.7 min each on 16 vCPUs, summing to 30 min.", "HSE06 single point (21 atoms, 16 k-points, spin-polarised): 49 s on 16 vCPUs (AMD EPYC).", "HSE06 DFPT permittivity and Born charges with their ground state (21 atoms, 16 k-points, further k-points of its own for the field's response, spin-polarised): 7.7 min on 32 vCPUs (Intel Xeon).", "PBEsol+U single point (21 atoms, 32 k-points, spin-polarised): 27 s on 4 vCPUs (AMD EPYC).", "PBEsol+U single point (21 atoms, 144 k-points, spin-polarised): 24 s on 16 vCPUs (AMD EPYC).", "PBEsol+U relaxation (21 atoms, 32 k-points, spin-polarised, 5 steps): 17 s on 16 vCPUs (AMD EPYC).", "PBEsol+U single point with band energies, 3 runs (21 atoms, 144 k-points, spin-polarised): from 29 s (bands at 10 k-points) to 43 s (bands at 86 k-points) on 16 vCPUs (AMD EPYC), summing to 1.8 min.", "PBEsol+U DFPT Γ-point phonons, permittivity and Born charges with their ground state (21 atoms, 72 k-points, further k-points of its own for the field's response, spin-polarised): 3.3 min on 16 vCPUs (AMD EPYC).", "Together these used 17 vCPU-hours."]}}